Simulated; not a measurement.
{"formula": "Sc3Bi2Sb", "space_group": "Immm", "property": "electric field gradients and quadrupole couplings", "method": {"name": "r²SCAN+rVV10", "program": "dft", "known_error": "In our tests on 74 crystals, 83 quadrupole couplings of various elements lay typically 10% from the measured ones, and within 25% four times in five, though small ones can be far off."}, "notes": ["The gradients are for atoms at rest. Vzz is the tensor's principal value of largest size. A coupling is the size of eQVzz/h, for the isotope's tabulated quadrupole moment Q (Stone, IAEA, INDC(NDS)-0833, 2021, and for Bi arXiv:2503.19488). A site's number counts its element's sites in the structure's order. The gradients are calculated with harder PAW data than usual, which can change the gradients at elements other than Bi by about a tenth.", "Spin–orbit coupling is left out, which can move the gradients at and beside Bi and Sb. In our tests it moved some heavy elements' by next to nothing, and Bi's in Bi₂Se₃ by over half."], "caution": "Some of these results are doubtful; see the notes after them.", "structure": {"cell": {"a": 4.199, "b": 5.943, "c": 12.611}, "sites": [["Sc", "2a", 0, 0, 0], ["Sc", "4i", 0, 0, 0.3375], ["Bi", "4j", 0.5, 0, 0.1679], ["Sb", "2d", 0.5, 0, 0.5]], "relaxed_in": "r²SCAN+rVV10", "starting_structure": "a calculated one from the Alexandria database"}, "values": {"sites": {"Sc1": {"Vzz_1e21_V_per_m2": -0.1, "asymmetry": 0.5, "isotope": "45Sc", "quadrupole_coupling_size_MHz": 0.522, "highest_NQR_line_MHz": 0.109}, "Sc2": {"Vzz_1e21_V_per_m2": 0.07, "asymmetry": 0.36, "isotope": "45Sc", "quadrupole_coupling_size_MHz": 0.398, "highest_NQR_line_MHz": 0.084}, "Bi": {"Vzz_1e21_V_per_m2": -1.59, "asymmetry": 0.13, "Vzz_axis": "along b (towards a neighbouring Sc)", "isotope": "209Bi", "quadrupole_coupling_size_MHz": 16.3, "highest_NQR_line_MHz": 2.71}, "Sb": {"Vzz_1e21_V_per_m2": 1.46, "asymmetry": 0.01, "isotope": "121Sb", "quadrupole_coupling_size_MHz": 19.2, "highest_NQR_line_MHz": 5.76}}}, "ground_state": {"method": "r²SCAN+rVV10", "program": "dft", "energy_above_hull_meV_per_atom": 8, "magnetic_order": "none"}, "notes_on_the_results": {"notes": ["At Bi, a coarser mesh of k-points changes the gradient by 6%.", "By Löwdin's projections, Bi's p orbital along the axis of Vzz holds 1.35 electrons, and the two across it 1.35 each on average. These counts move charge from anions to cations, so they compare only between sites with like neighbours, and to about 0.03 electron. In our tests an imbalance of under 0.2 electron followed the gradient poorly.", "At Sc1, Sc2 and Sb, a coarser mesh of k-points may change the gradient by up to a quarter, or by 0.04 × 10²¹ V/m² where it is small."]}, "run_times": {"this_property": ["r²SCAN+rVV10 single point with electric field gradients, 2 runs (6 atoms, 800 eV cutoff): 27 s (2,560 k-points) and 27 s (1,125 k-points) on 16 vCPUs (AMD EPYC).", "r²SCAN+rVV10 single point (6 atoms, 540 k-points): 23 s on 4 vCPUs (AMD EPYC).", "Together these used 16 vCPU-minutes."]}}